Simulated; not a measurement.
{"formula": "Sc2W3Si4", "space_group": "Pnma", "property": "pair of antisites", "of": {"defect": "Sc and W on each other's sites", "charge": 0}, "method": {"name": "r²SCAN supercell, relaxed in a fixed cell", "program": "dft", "known_error": "It wasn't checked against measurement; in our tests larger cells changed it by up to 0.52 eV, and may change it by more where the two atoms aren't neighbours or leave their sites."}, "notes": ["Two nearby atoms of unlike elements, from among Sc, Si and W, were exchanged in a supercell of 72 atoms that repeats every 9.4 Å, and all atoms were relaxed in the fixed cell.", "An element's sites are numbered in the order in which the structure lists them.", "The values leave out spin–orbit coupling."], "structure": {"cell": {"a": 6.534, "b": 12.61, "c": 6.766}, "sites": [["Sc", "8d", 0.004, 0.0921, 0.1696], ["W", "4c", 0.1636, 0.25, 0.4965], ["W", "8d", 0.17, 0.6239, 0.3346], ["Si", "4c", 0.033, 0.25, 0.8793], ["Si", "4c", 0.2982, 0.25, 0.1411], ["Si", "8d", 0.1657, 0.0443, 0.5376]], "relaxed_in": "r²SCAN", "starting_structure": "a calculated one from the Materials Project"}, "values": {"energy_to_exchange_two_nearby_atoms_eV": 2.37}, "ground_state": {"method": "r²SCAN", "program": "dft", "energy_above_hull_meV_per_atom": 0, "magnetic_order": "none"}, "notes_on_the_results": {"notes": ["The cheapest pair is Sc–W2 (3.14 Å), whose exchange takes 2.37 eV.", "The mean distance to the atoms that were nearest to each site goes from 2.79 to 2.74 Å with W on Sc's site (7 Si, which end at 2.67 to 2.82 Å) and from 2.54 to 2.59 Å with Sc on W2's site (6 Si).", "A learned potential (PET-OMat) gave DFT its first guesses, and found no other low minimum by pushing the atoms around this pair, leaving aside any in which it goes back. Also relaxed: Sc–W1 (3.15 Å), 0.08 eV higher; Sc–W2 (3.56 Å), 0.23 eV higher; Sc–W1 (3.19 Å), 0.23 eV higher; Sc–W2 (3.49 Å), 0.27 eV higher. Part of that comparison is only on the relaxation's coarser k-points. Further pairs were relaxed only with that potential, which puts Si3–W2 (2.49 Å), Si3–W2 (2.56 Å), Si1–W2 (2.53 Å) and 13 more higher, though it can misrank them."]}, "run_times": {"this_property": ["The learned potential PET-OMat, relaxations of a supercell with an antisite pair (72 atoms, 21 defect positions): 62 s on 16 vCPUs (AMD EPYC).", "r²SCAN relaxation in a fixed cell, 6 runs (72 atoms, 16 k-points): from 45 s (5 steps) to 2.7 min (7 steps) on 16 vCPUs (Intel Xeon), summing to 9.3 min.", "r²SCAN single point, 12 runs (72 atoms): from 57 s (16 k-points, spin-polarised) to 8.2 min (144 k-points) on 16 vCPUs, summing to 38 min.", "r²SCAN single point (36 atoms, 288 k-points): 34 s on 16 vCPUs (AMD EPYC).", "r²SCAN single point (36 atoms, 32 k-points): 27 s on 4 vCPUs (Intel Xeon 6975P-C).", "Together these used 13 vCPU-hours.", "Its runs, timed or not, include those on the perfect crystal."]}}